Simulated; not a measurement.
{"formula": "Y2Fe2Ge2C", "space_group": "C2/m", "property": "magnetic ground state among collinear orders", "method": {"name": "r²SCAN", "program": "dft", "known_error": "On metals of V to Ni other than oxides and halides in our tests, it told rightly whether a magnet has a net moment or is an antiferromagnet in 82 of 96, made strong magnets' net moments 14% too large on average, and gave moments to 13 of 22 that have no magnetic order. Its competing phases and elements may have used any of our builds. Put on one zero, their energies agreed within 0.13 meV per atom in nine of ten, but about one magnetic run in fifty ended in another state."}, "notes": ["The moments are spins alone, and a site's is that within a sphere whose radius is about 0.4 of its atom's shortest bond.", "Plain r²SCAN's moments in the antiferromagnetic metals that we tested were about right where the measured ones are large, but 1 to 2 μB too high where those are about 2 μB or less. Plain r²SCAN also gives moments, small or large, to many metals that have no magnetic order."], "caution": "Some of these results are doubtful; see the notes after them.", "values": {"magnetic_order": "antiferromagnetic", "kind_of_order_is_decided_in_this_method": true, "net_moment_μB_per_formula_unit": 0.0, "site_moments_μB": {"Fe": [2.01, -2.01]}, "list_of_orders": [{"order": "the ground state's order (spins opposed in half of the Fe–Fe pairs at 2.91 Å, all at 3.63 Å and 1/3 at 5.44 Å)", "energy_meV_per_magnetic_atom": -291}, {"order": "spins opposed in half of the Fe–Fe pairs at 2.91 Å, all at 3.63 Å and 2/3 at 5.44 Å", "energy_meV_per_magnetic_atom": -259}, {"order": "spins opposed in all of the Fe–Fe pairs at 2.91 Å, all at 3.63 Å and none at 5.44 Å", "energy_meV_per_magnetic_atom": -218}, {"order": "spins opposed in all of the Fe–Fe pairs at 2.91 Å, all at 3.63 Å and all at 5.44 Å", "energy_meV_per_magnetic_atom": -211}, {"order": "parallel spins (1.4 μB on Fe)", "energy_meV_per_magnetic_atom": 0}]}, "structure": {"cell": {"a": 10.83, "b": 3.949, "c": 6.914, "beta": 128.18}, "sites": [["Y", "4i", 0.441, 0, 0.7107], ["Fe", "4i", 0.196, 0, 0.0868], ["Ge", "4i", 0.158, 0, 0.6979], ["C", "2a", 0, 0, 0]], "relaxed_in": "r²SCAN", "starting_structure": "a calculated one, made by putting other elements into a structure from the Materials Project or the Crystallography Open Database and relaxing it with the learned potential PET-OMat"}, "ground_state": {"method": "r²SCAN", "program": "dft", "energy_above_hull_meV_per_atom": 0}, "notes_on_the_results": {"notes": ["By their coarse meshes of k-points, the list's energies can be several meV off.", "Spins are opposed in half of the Fe–Fe pairs at 2.91 Å and in all at 3.63 Å. The spins form (110) layers 1.4 to 2.2 Å apart, two up and two down.", "This is the lowest state found from 29 collinear starts. The list's distances and energies, per Fe, are from rougher runs with fewer k-points, on one structure close to the final one. With the two compared states relaxed and with the full k-points, this state lies 178 meV per Fe below the state without moments. The list leaves out further states, from −200 up.", "In its magnetic order, a distortion strains the crystal by up to 0.3% and shifts atoms by up to 0.02 Å, which is averaged out in the structure that is given."]}}